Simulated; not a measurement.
{"formula": "Tl2HgSnTe4", "space_group": "I-42m", "property": "refractive index and optical absorption", "method": {"name": "r²SCAN with spin–orbit coupling, by independent particles, with the shift that would give HSE06's gap without the coupling, and without excitons, local fields or phonons", "program": "dft", "known_error": "In our tests it missed 15 measured gaps of compounds of Tl, Pb or Bi by 0.4 eV on average, mostly too low, and eight refractive indices were 4% too high."}, "notes": ["Each transition is smeared by 0.1 eV, which limits how well an onset is placed."], "caution": "The crystal's structure or ground state is in some doubt; see the notes after the results.", "values": {"refractive_index_at_long_wavelengths": 3.8, "electronic_permittivity": 14.5, "refractive_index_at_589_nm": 4.15, "refractive_index_at_589_nm_by_polarisation": {"across c": 3.86, "along c": 4.69}, "birefringence_at_long_wavelengths": 0.265, "birefringence_at_589_nm": 0.829, "abbe_number": null, "onset_of_direct_absorption_at_1_per_μm_eV": 0.88, "onset_above_band_gap_eV": 0.48, "onset_of_direct_absorption_at_10_per_μm_eV": 1.41, "direct_absorption_at_589_nm_per_μm": 28, "efficiency_of_an_ideal_solar_cell_0.5_μm_thick_by_direct_absorption_percent": 7.1}, "structure": {"cell": {"a": 8.491, "c": 7.223}, "sites": [["Tl", "4c", 0, 0.5, 0], ["Hg", "2a", 0, 0, 0], ["Sn", "2b", 0, 0, 0.5], ["Te", "8i", 0.1819, 0.1819, 0.2606]], "relaxed_in": "r²SCAN+rVV10", "starting_structure": "a measured one from the Crystallography Open Database"}, "ground_state": {"method": "r²SCAN+rVV10", "program": "dft", "energy_above_hull_meV_per_atom": 0, "magnetic_order": "none"}, "notes_on_the_results": {"notes": ["Every transition is moved up by 0.17 eV, which without the coupling would make the least direct gap 0.81 eV, as in HSE06. The coupling narrows r²SCAN's least direct gap by 0.13 eV, to 0.51 eV, which the shift makes 0.68 eV. It narrows r²SCAN's band gap by 0.07 eV, and the same change turns the 0.46 eV in HSE06 into 0.39 eV.", "Some polarisation reaches 1 per μm at 0.85 eV, and at 1.05 eV all of them do, a spread of 0.20 eV. By axis, it is first reached at 0.85 eV across c and 1.05 eV along c.", "Up to 8 eV, the mean ε₂, smoothed, has peaks of 15 at 2.5 eV and 16 at 3.8 eV.", "Light of 589 nm lies above the direct gap, so the index there is the real part of a complex one, which we haven't tested and which can change fast with the wavelength. The mean index doesn't rise from 656 nm to 486, where it is 4.21 and 3.86, so it has no Abbe number.", "Sunlight (AM1.5G) offers 67.0 mA/cm² above the band gap of 0.39 eV, of which a film 500 nm thick on a mirror, with no reflection at its front, absorbs 52.9 by direct transitions. With only the radiative loss of a perfect absorber with that gap, a film's efficiency would be 7.1%.", "Without the coupling, by the same functional and shift, absorption would reach 1 per μm at 1.03 eV, which is 0.57 eV above its band gap of 0.46 eV; the spread between polarisations would be 0.33 eV; at 589 nm the absorption would be 26 per μm and the index 4.18; a film's efficiency would be 8.6%.", "The onsets share the error of HSE06's gap. In our tests on 27 semiconductors to which it gave under 1 eV, HSE06 missed the measured gap by 0.2 eV on average.", "The remaining notes are on the crystal's structure and ground state.", "In r²SCAN+rVV10, a gap as narrow as this crystal's is often half the real one, or less."]}, "run_times": {"this_property": ["r²SCAN single point, 2 runs (8 atoms): 8 s (32 k-points) and 19 s (144 k-points) on 4 vCPUs (AMD EPYC).", "r²SCAN single point with band energies, 4 runs (8 atoms, 5×5×5 k-mesh): from 15 s (bands at 10 k-points) to 35 s (bands at 60 k-points) on 4 vCPUs (AMD EPYC), summing to 85 s.", "HSE06 single point with band energies, 3 runs (8 atoms, 4×4×4 k-mesh): from 64 s (bands at 17 k-points) to 75 s (bands at 6 k-points) on 16 vCPUs, summing to 3.5 min.", "r²SCAN+SOC single point with band energies (8 atoms, 4×4×4 k-mesh, with a search for the band edges over many further k-points): 19 s on 16 vCPUs (AMD EPYC).", "r²SCAN+SOC ground state and band symmetries (8 atoms, 4×4×4 k-mesh): 42 s on 16 vCPUs (AMD EPYC).", "r²SCAN+SOC single point with independent-particle optics (8 atoms, 192 k-points, 5,184-point k-mesh for the optics, 92 empty bands): 16 min on 32 vCPUs (AMD EPYC).", "r²SCAN single point with independent-particle optics (8 atoms, 192 k-points, 5,184-point k-mesh for the optics, 46 empty bands): 4.2 min on 16 vCPUs (AMD EPYC).", "r²SCAN single point with independent-particle optics (8 atoms, 5×5×5 k-mesh, 46 empty bands): 3.0 min on 4 vCPUs (AMD EPYC).", "Together these used 11 vCPU-hours."]}}